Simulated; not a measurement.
{"formula": "Na4OBr2", "space_group": "I4/mmm", "property": "relaxed structure and formation energy", "method": {"name": "r²SCAN", "program": "dft", "known_error": "On oxides and halides in our tests, it missed measured formation enthalpies by 0.07 eV per atom and volumes by 1% on average. Its competing phases and elements may have used any of our builds. Put on one zero, their energies agreed within 0.13 meV per atom in nine of ten, but about one magnetic run in fifty ended in another state."}, "notes": ["A learned potential took the relaxation's first steps, and DFT finished it. No distortion of lower symmetry was looked for, except any that an order of spins or orbitals brings, so the crystal may be unstable against one.", "The hull is built from a list of measured and predicted phases of these elements, in the same method. Most of those were relaxed by a learned potential and then loosely by DFT, which in a few left the potential's cell as it was.", "A label such as Na1 counts that element's sites, in the structure's order.", "The formation energy is relative to bcc Na, O₂ molecules and solid Br₂.", "Our list of phases has no other structure of this formula, so none was compared.", "The gap in r²SCAN is typically 20 to 30% too narrow, by our tests."], "structure": {"cell": {"a": 4.484, "c": 14.853}, "sites": [["Na", "4c", 0, 0.5, 0], ["Na", "4e", 0, 0, 0.1521], ["O", "2a", 0, 0, 0], ["Br", "4e", 0, 0, 0.3495]], "relaxed_in": "r²SCAN", "before_relaxation": {"source": "a measured one from the Crystallography Open Database", "space_group": "I4/mmm", "cell": {"a": 4.521, "c": 14.908}, "sites": [["Na", "4c", 0, 0.5, 0], ["Na", "4e", 0, 0, 0.1519], ["O", "2a", 0, 0, 0], ["Br", "4e", 0, 0, 0.3481]]}}, "values": {"formation_energy_eV_per_atom": -1.628, "energy_above_hull_meV_per_atom": 1, "cohesive_energy_eV_per_atom": 3.03, "band_gap_eV": 2.68, "gap_is_direct": true, "least_direct_gap_eV": 2.68, "density_g_per_cm3": 2.98, "volume_Å3_per_atom": 21.33, "magnetic_order": "none", "dimensions_of_bonding": 3, "is_polar": false, "nearest_neighbours_Å": {"Na–O": 2.24, "Na–Br": 2.93}, "neighbours": {"Na1": "2 O at 2.24 Å (180° apart), 4 Br at 3.17 Å and 8 Na (4 at 3.17 and 4 at 3.18 Å) [NaO₂Br₄ octahedron]", "Na2": "1 O at 2.26 Å, 5 Br (1 at 2.93 and 4 at 3.17 Å) and 4 Na at 3.18 Å [NaOBr₅ octahedron]", "O": "6 Na (4 at 2.24 and 2 at 2.26 Å)", "Br": "9 Na (1 at 2.93 and 8 at 3.17 Å)"}, "lowest_mixture_of_other_formulas": [{"formula": "Na3OBr", "space_group": "Pm-3m", "share_of_atoms": 0.714, "formation_energy_eV_per_atom": -1.559, "structure_is_from": "the Materials Project"}, {"formula": "NaBr", "space_group": "Fm-3m", "share_of_atoms": 0.286, "formation_energy_eV_per_atom": -1.807, "structure_is_from": "the Materials Project"}], "energy_above_that_mixture_meV_per_atom": 1}, "measured": ["Measured at an unlisted temperature: a = 4.521 Å and c = 14.908 Å (Zeitschrift für Naturforschung B 45, 105, 1990; COD 7222981). The relaxed volume is 2.0% smaller. In the measured cell, the relaxed fractional coordinates put every atom within 0.03 Å of its measured place.", "Measured: volume 21.77 Å³/atom (diffraction)."], "notes_on_the_results": {"notes": ["Through its 2 O and 4 Br, Na1 shares faces with 8 Na, edges with 2 Na, and corners with 14 Na (Na–O/Br–Na 120 to 180°). Through its 1 O and 5 Br, Na2 shares faces with 4 Na, edges with 8 Na, and corners with 17 Na (Na–O/Br–Na 120 to 180°).", "The relaxed crystal is itself among the listed phases, one from the Materials Project, and the Materials Project or the COD lists a sample in its space group.", "No moments survive from a start with parallel spins.", "The band gap is direct, at Γ."]}, "run_times": {"relaxation_and_ground_state": ["r²SCAN single point, 2 runs (7 atoms): 5 s (243 k-points) and 7 s (75 k-points, spin-polarised) on 4 vCPUs (AMD EPYC).", "r²SCAN relaxation (7 atoms, 75 k-points, 5 steps): 7 s on 4 vCPUs (AMD EPYC).", "r²SCAN single point with band energies, 2 runs (7 atoms, 75 k-points): 4 s (bands at 3 k-points) and 8 s (bands at 54 k-points) on 4 vCPUs (AMD EPYC).", "Together these used 2.1 vCPU-minutes."]}}